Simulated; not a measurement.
{"step": "Ru(tmm)(CO)3* → Ru(CH2C(CH)CH2)(CO)3* + H*", "covered_by": "H*, 16 in the cell, or 10.1 a nm²", "abbreviations": {"tmm": "trimethylenemethane, C4H6"}, "face": "Ru(0001)", "about": "Part of a network of reactions for the thermal atomic layer deposition of Ru on itself. The slab was cut from the crystal at rev-vdW-DF2's lattice (a = 2.711, c = 4.276 Å), and is 6.4 Å thick, with its lowest 50% of atoms held. In rev-vdW-DF2's tests of this slab with Cl, CO and an adatom, a finer k-mesh than the energies' moved an energy of adsorption by up to 0.01 eV (0.5%), a wider cell (where the site was the same) by 0.01 eV (0.6%), and more held layers by 0.07 eV (3.3%), where the percentages are of those energies' mean size.", "method": "Plane-wave PAW DFT in our DFT code. rev-vdW-DF2 made the structures and vibrations, from starts that learned potentials proposed, and r²SCAN+rVV10, optB88-vdW and RPBE are single points on those structures. optB88-vdW is close kin to rev-vdW-DF2, so their agreement shows little. RPBE has no dispersion, so it binds large fragments too weakly, to the slab and to each other. A star marks what is adsorbed. Energies are electronic, with no zero-point energy unless they say so. PET-MAD ran with D3 dispersion. The slab is Ru100, with its lowest 50 atoms held, in a cell of 1.59 nm² by 25 Å, with a dipole correction. Its k-mesh is 2×2 shifted for structures and 3×3 shifted for energies, which are extrapolated from a Gaussian smearing of 0.2 eV. Each energy had a search for lower electronic states. rev-vdW-DF2's also tested for a magnet, and the other methods have spin only where it found one. In a bond or a structure the slab's atoms are marked (s) and the layer's (l), and z is from the slab's highest atom under the layer alone. Atoms count as bonded within 1.22 times the sum of their covalent radii plus 0.1 Å, and hollows of different stacking aren't told apart. Wavenumbers are with the slab held still, so by the reduced mass the stretch of a bond to one of its atoms is too low, by up to about half where that atom is much the lighter. The layer is held still too, so the stretch of a heavy atom's bond to one of its light atoms can be several times too low. The layer's copies are spectators, and whatever the equation names is added to them. Every structure has that same count, which stay whole on the slab but are arranged anew, and its energy is taken against the layer alone, as its own search arranged it, which needn't be the lowest way. What is added can squeeze the spectators into the rest of a small cell, which can cost more than on a wide face at this coverage. Only a metal atom that is added, bare or in a complex, may bond to spectators, and not if one of its ligands is their like. Any other bond to one counts as another species, and so as another step. Whether such a layer would form, or last at a process's temperature, isn't tested here. Each reactant and product is at its lowest found, in a cell of its own with the whole layer. But Ru(tmm)(CO)3* was sought by landing the free molecule, so a lower form may lie behind a barrier. A path may pass through such a form, and the values still count from the given one.", "the_layer_alone_in_rev-vdW-DF2": {"copies_by_their_bonds": {"H to 3 Ru": 16}}, "search": "The learned potential PET-MAD began 18 scans and 40 guesses with the bonds half made, tried tops in 64 further arrangements of the spectators, and refined the lowest. DFT tried 3 of its lowest paths, and a lower one may exist. Moves between sites, of the spectators too, are taken to be faster than the step.", "known_errors": ["Against 15 barriers of small molecules on Ru, Rh, Ir and NiAl, derived from measurements (three are those of functionals that match molecular beams, one of them RPBE), the mean absolute error was 0.41 eV (46% of the mean size) in rev-vdW-DF2, 0.50 (55%) in r²SCAN+rVV10, 0.35 (39%) in optB88-vdW and 0.16 (18%) in RPBE. On average rev-vdW-DF2 put the 7 from the gas 0.56 eV (77%) too low, the 5 splittings on the surface 0.29 eV (31%) too low and the 3 recombinations 0.28 eV (22%) too high. In rev-vdW-DF2, 29 differences between them of over 0.2 eV (0.87 on average) were 58% off, and 86% had the right sign. So rev-vdW-DF2 missed our pass mark (0.2 eV and 25%, with differences under 50% off and 85% right in sign). RPBE met it. Trends between faces are barely tested. No measured case had a halogen, a precursor or a large ligand, or was on Mo or a silicide.", "In all 26 whole reactions that were checked against tabulated enthalpies (of metal halides, carbonyls and RuO₄), all four methods put the way from the gaseous precursor to the film too far uphill, by a mean 1.6 to 1.9 eV a molecule (47% to 57% of the mean size). Their spread doesn't show this error, and how it's shared among the steps is unknown.", "That check is of clean faces. Among spectators only two values were checked, water's binding among O on Ru and CO's barrier to burning among O on Rh (with 0.44 of a layer, against the measured 0.5), and the mean absolute error was 0.18 eV (20% of the mean size) in rev-vdW-DF2, 0.33 (37%) in r²SCAN+rVV10, 0.18 (21%) in optB88-vdW and 0.27 (30%) in RPBE. These are too few for a pass.", "A lower arrangement may exist. A fragment that is no step's reactant has seldom had such a start.", "Of 161 random states and tops on covered faces, a search twice as long from another seed found one lower by over 0.1 eV for 29 (18%), by 1.12 eV at most, and only a higher one for 25. It found one for 1 of the 2 that had none.", "In 14 random cases with no spin in the narrower cells, VASP's r²SCAN+rVV10 gave the saddles' heights over their two ends within 0.008 eV of this program's on average (1.0% of their mean size), and 0.04 eV at worst."], "outcome": "The top is a saddle that was converged on DFT's forces, with a negative curvature along its mode. DFT relaxations from its two sides gave the structures before and after it. Those could stop at 0.05 eV/Å, so either may be a shelf and no true minimum.", "top_above_the_reactants_eV": {"covered": {"rev-vdW-DF2": 0.21, "r²SCAN+rVV10": 0.25, "optB88-vdW": 0.29, "RPBE": 0.24, "range": "0.08 eV, 32% of their mean size (0.08 eV without RPBE)"}, "clean": {"rev-vdW-DF2": 0.36, "r²SCAN+rVV10": 0.38, "optB88-vdW": 0.49, "RPBE": 0.59}}, "top_above_the_free_molecule_eV": {"covered": {"rev-vdW-DF2": -2.5, "r²SCAN+rVV10": -3.0, "optB88-vdW": -2.29, "RPBE": -0.11, "range": "2.89 eV, 146% of their mean size (0.71 eV without RPBE)", "signs": "agree"}, "clean": {"rev-vdW-DF2": -3.04, "r²SCAN+rVV10": -3.62, "optB88-vdW": -2.73, "RPBE": -0.48}}, "rise_of_the_top_from_the_clean_face_eV": {"rev-vdW-DF2": 0.53, "r²SCAN+rVV10": 0.62, "optB88-vdW": 0.44, "RPBE": 0.37, "range": "0.25 eV, 51% of their mean size (0.18 eV without RPBE)", "signs": "agree"}, "entrance": "PET-MAD pressed the molecule through the layer onto the slab and lifted it off in several ways, and DFT relaxed only the highest point of the lowest one or two, with the height of its centre held and springs that keep its bonds from stretching far, which can raise it. A point whose layer then moved by over 0.8 Å is passed over, so the easiest way in may be lower. It lay 3.2 Å from the slab, and at -0.28 eV against the free molecule in rev-vdW-DF2. So no clear barrier over the gas was seen, but the potential may hide one further in.", "rates": {"about": "By transition-state theory, at kT/h over the highest in free energy of the top and the two sides, with no tunnelling, diffusion or count of equivalent paths. Where two fragments meet, a constant is per site, and is to be multiplied by both coverages. The adsorbate's atoms vibrate harmonically on a rigid slab, with imaginary modes and those under 50 cm⁻¹ raised to that, which understates the entropy of what is loosely bound. They leave out the layer's own vibrations and the entropy of its arrangements. The products apart have no energy here, so no rise to them is counted.", "°C": [200, 300, 400], "forward": {"rev-vdW-DF2_zero_point_change_to_the_top_eV": -0.16, "rev-vdW-DF2_prefactor_over_the_top_at_300_°C_per_s": "9.2e+12", "log10_rate_constant_per_s": {"rev-vdW-DF2": [12.3, 12.5, 12.6], "r²SCAN+rVV10": [12.0, 12.2, 12.4], "optB88-vdW": [11.5, 11.8, 12.1], "RPBE": [12.0, 12.3, 12.4], "range": [0.8, 0.7, 0.5], "range_without_RPBE": [0.8, 0.7, 0.5]}}, "from_the_gas": {"about": "Of an ideal gas that is trapped at every collision, and then either leaves or takes this step, on 15 sites a nm². It assumes a free way to where the path begins, which may be a ready hole in the layer, so the real chance may be orders of magnitude lower.", "collisions_per_site_and_s_at_10_Pa": [5200.0, 4700.0, 4400.0], "log10_chance_per_collision_if_the_way_in_is_free": {"rev-vdW-DF2": [0.0, 0.0, 0.0], "r²SCAN+rVV10": [0.0, 0.0, 0.0], "optB88-vdW": [0.0, 0.0, 0.0], "RPBE": [-2.7, -3.1, -3.4], "range": [2.7, 3.1, 3.4], "range_without_RPBE": [0.0, 0.0, 0.0]}}}, "in_rev-vdW-DF2": {"apart": {"Ru(tmm)(CO)3*": "Ru to 3 Ru; C to 3 Ru; C to 1 Ru (×2)", "H*": "H to 3 Ru"}, "along_the_path": {"before": {"eV_against_the_top_on_the_structures_mesh": -0.27, "parting_C2–H3_Å": 1.16, "bonded": "Ru to 3 Ru; C to 3 Ru; H to 1 Ru (×2); C to 1 Ru (×2)"}, "top": {"eV_against_the_top_on_the_structures_mesh": 0.0, "parting_C2–H3_Å": 1.57, "bonded": "Ru to 3 Ru; C to 3 Ru; H to 1 Ru (×2); C to 1 Ru (×2)"}, "after": {"eV_against_the_top_on_the_structures_mesh": -0.58, "parting_C2–H3_Å": 3.05, "bonded": "Ru to 3 Ru; C to 3 Ru; H to 3 Ru; H to 1 Ru; C to 1 Ru (×2)"}}, "at_the_top": {"bonds_to_the_slab_Å": {"Ru1–Ru(s)": [2.7, 2.73, 2.74], "C2–Ru(s)": [2.1, 2.12, 2.25], "H3–Ru(s)": [1.67], "H4–Ru(s)": [1.85], "C12–Ru(s)": [2.0], "C14–Ru(s)": [2.0]}, "own_bonds_Å": {"C2–H4": 1.19, "Ru1–C5": 2.17, "C2–C5": 1.49, "Ru1–C6": 2.22, "C5–C6": 1.43, "Ru1–C9": 2.23, "C5–C9": 1.43, "Ru1–C12": 2.15, "C12–O13": 1.18, "Ru1–C14": 2.17, "C14–O15": 1.18, "Ru1–C16": 1.9, "C16–O17": 1.15}, "bader_charge_e": -0.71, "bader_charges_e": {"Ru1": 0.62, "C2": -0.36, "C5": -0.05, "C6": -0.12, "C9": -0.12, "C12": 0.74, "O13": -1.11, "C14": 0.73, "O15": -1.11, "C16": 0.97, "O17": -1.1}, "work_function_eV": {"the_layer_alone": 5.28, "with_it": 5.09}, "wavenumbers_cm-1": "793i 40 55 64 69 82 100 133 168 183 222 230 269 293 348 354 370 402 408 413 417 423 444 455 457 492 522 585 644 762 784 794 886 909 946 948 998 1281 1287 1393 1437 1452 1769 1773 1837 2001 2110 3019 3024 3115 3116", "to_the_nearest_spectators_Å": ["H4–H(l) 2.25", "H10–H(l) 2.47", "O13–H(l) 2.53"], "structure_Å": "Ru1 0.00 0.00 2.29; C2 -2.49 1.54 1.48; H3 -2.67 3.09 1.69; H4 -3.59 1.17 1.73; C5 -1.77 1.19 2.73; C6 -1.96 -0.10 3.33; H7 -2.69 -0.79 2.90; H8 -1.80 -0.21 4.41; C9 -0.65 1.91 3.23; H10 -0.34 2.83 2.72; H11 -0.43 1.88 4.30; C12 1.88 1.01 2.01; O13 2.61 1.49 2.80; C14 -0.18 -2.14 2.02; O15 -0.39 -2.99 2.81; C16 0.82 -0.52 3.93; O17 1.30 -0.84 4.92; Ru(s) 0.07 -1.65 0.10; Ru(s) -1.25 0.68 -0.01; Ru(s) 1.45 0.70 0.08; Ru(s) -3.95 0.70 -0.02; Ru(s) -2.60 3.05 0.02; H(l) -5.30 -0.09 1.01; H(l) 0.09 4.59 1.04; H(l) 4.20 2.27 0.99"}}, "doubts": ["Some of these results are doubtful; see the notes after them."], "notes_on_the_results": {"doubts": ["In rev-vdW-DF2 1 of 5 starts of Ru(tmm)(CO)3* didn't stay as they were. The lowest of those became Ru(tmm)(CO)2* + CO*, 0.29 eV below the given state, which may be short-lived.", "In rev-vdW-DF2 1 of 5 starts of Ru(tmm)(CO)3* on the clean face didn't stay as they were. The lowest of those became Ru(tmm)(CO)2* + CO*, 0.20 eV below the given state, which may be short-lived."]}, "run_times": ["a search for a fragment's layers with the learned potential PET-MAD (138 atoms): 2,236 s on 16 vCPUs (AMD EPYC).", "anneals by molecular dynamics, and relaxations with a learned potential, and not DFT (116 atoms): 110 s on one shared H100.", "relaxations with a learned potential, and not DFT (116 atoms): 1 s on one shared H100.", "rev-vdW-DF2 relaxation of a slab in our DFT code, 5 runs (116 atoms): 65 to 321 s each on 16 vCPUs (AMD EPYC, Intel Xeon).", "rev-vdW-DF2 single point on a slab in our DFT code, with a search for lower electronic states, 3 runs (116 atoms): 39 to 776 s each on 16 vCPUs (AMD EPYC).", "a search for a fragment's poses with the learned potential PET-MAD (117 atoms): 906 s on 16 vCPUs (AMD EPYC).", "a search for a step's saddles with the learned potential PET-MAD, 2 runs (117 to 133 atoms): 574 to 817 s each on 16 vCPUs (AMD EPYC).", "a search for a fragment's poses among spectators with the learned potential PET-MAD (133 atoms): 1,106 s on 16 vCPUs (AMD EPYC).", "rev-vdW-DF2 search for a saddle and its ends in our DFT code, with the learned potential PET-MAD choosing the steps (133 atoms): 1,923 s on 16 vCPUs (AMD EPYC).", "r²SCAN+rVV10 single point on a slab in our DFT code, with a search for lower electronic states, 2 runs (116 to 133 atoms): 365 to 436 s each on 16 vCPUs (AMD EPYC).", "optB88-vdW single point on a slab in our DFT code, with a search for lower electronic states, 2 runs (116 to 133 atoms): 90 to 168 s each on 16 vCPUs (AMD EPYC).", "RPBE single point on a slab in our DFT code, with a search for lower electronic states, 2 runs (116 to 133 atoms): 61 to 126 s each on 16 vCPUs (AMD EPYC).", "a run of our DFT code that needed more memory (133 atoms): 1,263 s on 16 vCPUs (AMD EPYC).", "rev-vdW-DF2 single point on a slab in our DFT code, with a search for lower electronic states (133 atoms): 531 s on 32 vCPUs (AMD EPYC).", "rev-vdW-DF2 force constants of an adsorbate by finite differences in our DFT code, 3 runs (133 atoms): 1,270 to 1,785 s each on 16 vCPUs (AMD EPYC)."]}